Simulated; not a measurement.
{"formula": "LiZn(CO3)(OH)", "space_group": "Pmn2_1", "property": "a calculation that gave no result", "of": {"calculation": "the study of a defect in HSE06", "settings": {"put": "Er", "on": "Li"}}, "method": {"name": "the study of a defect in HSE06, for the crystal as relaxed in r²SCAN", "program": "VASP 6.6.1"}, "notes": ["The remaining notes are on the crystal's structure and ground state.", "The gap in r²SCAN is typically 20 to 30% too narrow, by our tests."], "structure": {"cell": {"a": 3.305, "b": 5.292, "c": 9.531}, "sites": [["Li", "2a", 0, 0.1668, 0], ["Zn", "2a", 0, 0.4295, 0.338], ["H", "2a", 0, 0.6283, 0.029], ["C", "2a", 0, 0.9413, 0.2715], ["O", "2a", 0, 0.1485, 0.1996], ["O", "2a", 0, 0.5258, 0.9436], ["O", "2a", 0, 0.728, 0.2079], ["O", "2a", 0, 0.9549, 0.4061]], "relaxed_in": "r²SCAN", "starting_structure": "a calculated one from the Open Quantum Materials Database"}, "ground_state": {"method": "r²SCAN", "program": "our DFT code", "energy_above_hull_meV_per_atom": 0, "magnetic_order": "none"}, "notes_on_the_results": {"notes": ["Not enough of the hybrid's runs finished soundly to give an energy."]}, "run_times": {"this_calculation": ["Our DFT code, r²SCAN single point (16 atoms, 60 k-points): 9 s on 4 vCPUs (Intel Xeon).", "Our DFT code, HSE06 single point with band energies (16 atoms, 30 k-points, bands at 3 k-points): 36 s on 16 vCPUs (AMD EPYC).", "Our DFT code, r²SCAN single point with band energies (16 atoms, 150 k-points, bands at 4 k-points): 14 s on 4 vCPUs (Intel Xeon).", "Our DFT code, r²SCAN DFPT Γ-point phonons, permittivity and Born charges with their ground state (16 atoms, 60 k-points, further k-points of its own for the field's response): 35 s on 16 vCPUs (AMD EPYC).", "pydefect, finite-size charge corrections, 9 runs: 2 to 4 s each on 4 vCPUs, summing to 24 s."]}}